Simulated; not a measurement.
{"formula": "Ba5B4O10F2", "space_group": "C2/c", "property": "surface energy and band edges", "of": {"face": "(1 0 0)", "termination": "half a plane of Ba, with O at 0.86 Å beneath it as cut"}, "method": {"name": "r²SCAN on a slab, with HSE06 for the band edges that are marked so", "program": "dft", "known_error": "In our tests on ten faces, ionisation energies were on average 0.4 eV off in HSE06 and 0.8 in r²SCAN, and up to 1.1 and 1.7 too low (MgO), and seven faces' affinities 0.3 and 0.4 eV off on average, and up to 0.9 and 1.2; the surface energy is untested."}, "notes": ["The cut leaves half of one plane on each side, and a face that ends in a whole plane can have very different values.", "The cut breaks 16.3 Ba–O (2.74 to 3.07 Å) and 3.3 Ba–F (2.56 Å) bonds per nm², for the two new faces together.", "The slab is bare and stoichiometric. A learned potential (PET-OMat) chose its cut and starting positions, from which r²SCAN relaxed it, with its middle held. A reconstruction may have been missed.", "The remaining notes are on the crystal's structure and ground state.", "The gap in r²SCAN is typically 20 to 30% too narrow, by our tests."], "values": {"surface_energy_J_per_m2": 0.75, "ionisation_energy_eV": 3.57, "electron_affinity_eV": -1.72, "ionisation_energy_hse06_eV": 4.34, "electron_affinity_hse06_eV": -2.0, "tensile_surface_stress_averaged_over_directions_N_per_m": 0.0, "outer_atoms_move_out_from_slab_middle_A": {"Ba": -0.19}}, "structure": {"cell": {"a": 20.719, "b": 7.129, "c": 8.594, "beta": 95.05}, "sites": [["Ba", "4e", 0, 0.0537, 0.25], ["Ba", "8f", 0.0851, 0.3838, 0.607], ["Ba", "8f", 0.1998, 0.1127, 0.3065], ["B", "8f", 0.0943, 0.1828, 0.994], ["B", "8f", 0.1882, 0.3685, 0.9155], ["O", "8f", 0.0417, 0.2681, 0.9186], ["O", "8f", 0.0958, -0.0008, 0.54], ["O", "8f", 0.1503, 0.2983, 0.0346], ["O", "8f", 0.187, 0.2637, 0.7833], ["O", "8f", 0.2204, 0.469, 0.4414], ["F", "8f", 0.0805, 0.3235, 0.3033]], "relaxed_in": "r²SCAN", "starting_structure": "a measured one from the Crystallography Open Database", "slab": {"atoms": 84, "thickness_A": 20.6, "surface_cell": {"a": 7.13, "b": 8.59, "gamma": 90.0}}}, "ground_state": {"method": "r²SCAN", "program": "dft", "energy_above_hull_meV_per_atom": 0, "magnetic_order": "none"}, "notes_on_the_results": {"notes": ["The slab's lowest empty level lies 2.0 eV below the crystal's conduction band. It isn't counted as a state of the face, since it is bound by under 0.7 eV, if at all, and so probably spreads into the vacuum."]}, "run_times": {"this_property": ["The learned potential PET-OMat, first guess at the structure, which DFT may not use (42 atoms): 11 s on 4 vCPUs (Intel Xeon).", "The learned potential PET-OMat, screening and relaxations of candidate slabs, 5 runs: from 2.1 min (at most 128 atoms, 1 face) to 18 min (at most 128 atoms, 13 faces) on 16 vCPUs, summing to 34 min.", "r²SCAN relaxation in a fixed cell, 6 runs (cell with vacuum): from 38 s (84 atoms, 6 k-points, 11 steps) to 3.3 min (210 atoms, 3 k-points, 10 steps) on 16 vCPUs, summing to 8.2 min.", "r²SCAN single point, 10 runs: from 6 s (42 atoms, 3×3×3 k-mesh) to 52 s (210 atoms, 3 k-points, cell with vacuum) on 16 vCPUs, summing to 3.9 min.", "r²SCAN single point, 2 runs (42 atoms, 18 k-points): 31 to 58 s each on 4 vCPUs (Intel Xeon).", "r²SCAN single point with band energies, 3 runs (cell with vacuum): from 60 s (84 atoms, 9 k-points, bands at 20 k-points) to 3.3 min (210 atoms, 3 k-points, bands at 10 k-points) on 16 vCPUs (AMD EPYC), summing to 5.8 min.", "r²SCAN single point with band energies (42 atoms, 15 k-points, bands at 1 k-point): 43 s on 4 vCPUs (Intel Xeon).", "HSE06 single point with band energies (42 atoms, 15 k-points, bands at 1 k-point): 37 s on 16 vCPUs (AMD EPYC).", "HSE06 single point, 3 runs (cell with vacuum): from 29 s (42 atoms, 4 k-points) to 2.5 min (126 atoms, 2 k-points) on 16 vCPUs (AMD EPYC), summing to 4.5 min.", "Together these used 15 vCPU-hours.", "These runs were for 3 cuts of its faces together."]}}